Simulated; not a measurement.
{"formula": "Sr2Ag3InGe4", "space_group": "P-4m2", "property": "orbital make-up of the electronic states", "method": {"name": "r²SCAN, with Löwdin's projections of the states", "program": "our DFT code", "known_error": "In our tests on 61 crystals, our DFT code and VASP agreed within 0.05 eV on a centre and 1 point on a share nine times in ten, but another choice of orbitals often changes a share by 10 to 60% of itself, and typically moves a centre by 0.1 eV, or by 0.3 for an early metal's d and 0.7 for a metal's p."}, "notes": ["Our DFT code projects the states on free atoms' orbitals, made orthogonal by Löwdin's method, and our own script averages over energy, so counts and shares are approximate.", "A shell's centre is the mean energy of the middle 80% of its filled states, over all its element's atoms, and its marks are the means around their 10% and 90% points. Its count includes its share of the bonds, so a formally empty shell has one too.", "Energies are from the Fermi level, and states are counted down to −12 eV, or −17 for In 5s, In 5p, Ge 4s and Ge 4p. A shell may have gaps between its marks, so its centre is a mean and needn't be a level. Weight in a distant band can pull a mark far out, and the centre too.", "Densities of states are of both spins, and are converged to about 5%, except beside narrow peaks and in dips. Those at the Fermi level are averaged over about 0.1 eV, so beside a steep edge they take in its tail.", "The rest of the states lies in shells that aren't named, such as most elements' outer s, or in no orbital, as between the atoms. Most metals' empty p shells aren't projected on, so their neighbours' counts and shares take in part of that weight.", "The empty d shell of Sr is projected on for the shares, and not for the counts.", "The d shell of Sr is wide enough to take in part of the neighbours' states, so its weight at the Fermi level can be too high.", "These states are calculated without spin–orbit coupling, which would split In 5p."], "structure": {"cell": {"a": 4.396, "c": 11.571}, "sites": [["Sr", "2g", 0, 0.5, 0.2579], ["Ag", "1a", 0, 0, 0], ["Ag", "2g", 0, 0.5, 0.6331], ["In", "1b", 0.5, 0.5, 0], ["Ge", "1c", 0.5, 0.5, 0.5], ["Ge", "1d", 0, 0, 0.5], ["Ge", "2g", 0, 0.5, 0.8554]], "relaxed_in": "r²SCAN", "starting_structure": "a calculated one from the Alexandria database"}, "values": {"filled_shells": {"Ag 4d": {"electrons_per_atom": 9.8, "centre_eV": -5.26, "lower_mark_eV": -6.0, "upper_mark_eV": -4.0}, "In 5s": {"electrons_per_atom": 1.1, "centre_eV": -6.38, "lower_mark_eV": -10.1, "upper_mark_eV": -2.7}, "In 5p": {"electrons_per_atom": 2.1, "centre_eV": -4.12, "lower_mark_eV": -9.2, "upper_mark_eV": -1.1}, "Ge 4s": {"electrons_per_atom": 1.6, "centre_eV": -8.33, "lower_mark_eV": -10.3, "upper_mark_eV": -2.9}, "Ge 4p": {"electrons_per_atom": 3.3, "centre_eV": -2.67, "lower_mark_eV": -6.2, "upper_mark_eV": -0.5}}, "states_at_the_fermi_level_per_eV_per_atom": 0.27, "mean_states_per_eV_per_atom_in_ranges_from_the_fermi_level": {"−1.5 to 0 eV": 0.43, "−0.3 to 0 eV": 0.34, "0 to 0.3 eV": 0.28, "0 to 1.5 eV": 0.22}, "shares_at_the_fermi_level_percent": {"Ge 4p": 61, "Sr 4d": 15, "Ag 4d": 9, "Ge 4s": 6, "In 5p": 2, "the rest": 7}, "states_at_the_fermi_level_per_eV_per_atom_of_its_element": {"Sr 4d": 0.2, "Ag 4d": 0.079, "In 5s": 0.011, "In 5p": 0.066, "Ge 4s": 0.038, "Ge 4p": 0.41}}, "ground_state": {"method": "r²SCAN", "program": "our DFT code", "energy_above_hull_meV_per_atom": 55, "magnetic_order": "none"}, "notes_on_the_results": {"notes": ["Within 1.5 eV of the Fermi level the density of states, per eV and atom and averaged over about 0.1 eV, is highest (0.61) at the lower end of that range. Within 1.5 eV of the Fermi level it is lowest (0.13) at +0.70 eV."]}, "run_times": {"this_property": ["Our DFT code, r²SCAN single point with density of states, 2 runs (10 atoms, 192 k-points, 1,350-point k-mesh for the density of states): 29 to 35 s each on 16 vCPUs (AMD EPYC).", "Of these, the runs added for the analysis of the shells (methods run: r²SCAN) used 7.7 vCPU-minutes.", "Of these, the runs added for the analysis of the Fermi level (methods run: r²SCAN) used 9.3 vCPU-minutes.", "A calculation may also rest on runs that weren't added for it."]}}